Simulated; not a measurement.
{"formula": "CaPd2", "space_group": "P6_3/mmc", "property": "optical response and colour of a metal", "method": {"name": "r²SCAN", "program": "dft", "known_error": "In our tests on 21 metals, its reflectance near 633 nm missed the measured one by 4 percentage points in the median, but by 19 to 28 in copper, TiN and AuAl₂, and in an earlier test by 38 in VN."}, "notes": ["The spectrum is that of independent particles, without local fields or spin–orbit coupling. The free electrons' damping isn't calculated, but taken as 0.1 eV. The transitions between bands are smeared by 0.1 eV, and their lifetimes, which would smooth peaks and dips, are left out.", "A reflectance is a flat surface's at normal incidence, and the colour is that of its mirror reflection in daylight. They and ε are means over polarisations. The film is free-standing and has that mean ε, and the sunlight is AM1.5G. The sphere is far smaller than the wavelength, and a value for a range is a mean over photon energy. The dip is the lowest clear local minimum from 390 to 750 nm, and its place is only rough.", "The lowest plasmon is taken as the first energy at which ε₁ rises through zero with an ε₂ under 2, or under 5 if that zero is sharp. The strongest peak of energy loss can lie far higher. Over 8 eV ε₁ often grazes zero, so the plasmon can be many eV wide, and another zero could have counted. Its energy hasn't been tested against measurement."], "values": {"unscreened_plasma_energy_of_free_electrons_eV": 3.03, "least_unscreened_plasma_energy_over_polarisations_eV": 2.56, "polarisation_of_plasmon_and_onset": "across c", "lowest_plasmon_eV": 8.45, "interband_onset_eV": null, "reflectance_percent": {"450 nm": 53, "550 nm": 52, "633 nm": 51, "650 nm": 53}, "permittivity_at_633_nm": {"ε1": -0.52, "ε2": 15}, "dip_in_reflectance": {"wavelength_nm": 480, "reflectance_percent": 50}, "interband_ε2": {"0.5 eV": 26, "0.75 eV": 41, "1 eV": 51, "1.25 eV": 35, "1.5 eV": 24, "2 eV": 15, "3 eV": 12, "5 eV": 4.6}, "plasmonic_quality_−ε1/ε2_at_633_nm": 0.03, "colour_CIELAB": {"L*": 77, "a*": 1, "b*": -1, "C*": 1}, "sunlight_absorbed_by_an_opaque_piece_percent": 42, "daylight_through_a_10_nm_film_percent": 27, "width_of_hyperbolic_range_eV": 0.0, "absorption_of_a_small_sphere_in_water_um2_per_um3": {"400 to 700 nm": 18, "700 to 1350 nm": 5.1}, "mean_interband_ε2_from_800_to_2500_nm": 37}, "structure": {"cell": {"a": 5.414, "c": 8.898}, "sites": [["Ca", "4f", "1/3", "2/3", 0.0649], ["Pd", "2a", 0, 0, 0], ["Pd", "6h", 0.8315, 0.663, 0.25]], "relaxed_in": "r²SCAN", "starting_structure": "a calculated one from the Alexandria database"}, "ground_state": {"method": "r²SCAN", "program": "dft", "energy_above_hull_meV_per_atom": 23, "magnetic_order": "none"}, "notes_on_the_results": {"notes": ["The free electrons' plasma energy is 3.03 eV (3.2 across c and 2.6 along c). The plasmon is given for light polarised across c, where the crystal conducts best. That polarisation's ε₁ first rises through zero at 0.48 eV, but with an ε₂ of 39 that is too damped to count as a plasmon. The lowest zero that is sharp, or has little loss, is the plasmon at 8.45 eV.", "Up to 8 eV, the mean ε₂ of the transitions between bands has a local peak of 51 at 1.0 eV. For light polarised across c, the ε₂ of the transitions between bands is already over 1 at 0.3 eV, the lowest energy that is looked at, so no onset is given. A clear window, in which it stays under 1 just above the plasmon, is looked for only where the plasmon lies under 5 eV.", "At 633 nm, by axis, ε is −4.2 + 15i across c and 6.9 + 15i along c. Depending on the polarisation, it reflects 55% across c and 44% along c, a contrast of 11 points.", "The absorption of a small sphere of it in water has no strong, clear peak between 0.5 and 5 eV, but rises to 103 μm² per μm³ by 5 eV. The sphere's plasmon needs ε₁ near −3.5 and a small ε₂.", "From 1.46 eV to 2.50 eV, ε₁ is negative for one polarisation and positive for another, and that is the widest of several such stretches. But to count as hyperbolic it has to be larger in size than ε₂ in both, and no such range is 0.05 eV wide. Within that stretch it comes nearest at 1.90 eV, where ε is −5.3 + 15i across c and 5.3 + 15i along c.", "The remaining notes are on the crystal's structure and ground state.", "The crystal lies 23 meV per atom above another structure of this formula, one from the Materials Project in space group Fd-3m."]}, "run_times": {"this_property": ["r²SCAN single point with independent-particle optics (12 atoms, 320 k-points, 219 bands, k·p interpolation between the k-points): 3.4 min on 4 vCPUs (Intel Xeon)."]}}